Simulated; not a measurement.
{"film": "amorphous In–Ga oxide (In:Ga = 3:1)", "defect": "one added H", "method": "Plane-wave PAW DFT in VASP 6.6.1, with the potentials In_d, Ga_d_GW, Zn, O and H, at 450 eV, in a periodic amorphous cell of about 72 metal atoms, made self-consistent at the one k-point (¼, ¼, ¼). Each run begins with a rough one in PBEsol, which in a charged cell gives a BRMIX warning, as it starts from neutral atoms. Every run is a single point at a structure that r²SCAN relaxed in our DFT code, in a cell that a learned potential had quenched. A defect's structure is a minimum from a search about one site. It needn't be the lowest there, nor its charge the stable one. The cell has one defect for about 100 O, and a uniform background cancels any charge. Its O are matched to the perfect film's by the least movement, which also names any vacant site, and a distance from the defect is from the nearest of that site and its H. r²SCAN and LAK are meta-GGAs, and HSE06 is a screened hybrid. A shift is a core electron's binding energy, as XPS sees it, less its element's mean in the perfect cell. An initial-state shift has no hole, and is that of the depth of r²SCAN's 1s level, for the metals too. A shift with the hole comes from the cost in total energy of taking an electron from one atom's O 1s, In 3d, Ga 2p or Zn 2p shell and out of the cell, while the valence electrons relax, without spin, and the atoms and the other core electrons are held. That cost less the 1s level's depth is set against its mean over eight O, or two atoms of that metal, drawn at random from the perfect cell, and the difference is added to the initial-state shift. A defect's cell is aligned with the perfect one on the levels of the half of the atoms that lie furthest from the defect. The atoms described are any hydroxyl's O, the nearest metal to any H on metal and, where electrons are trapped, the nearby metal or pair of metals whose spheres gain most s electrons in r²SCAN. Beside an H, those must also match the metals that hold the electrons in our DFT code. If that leaves no O or no metal, the most changed one is added, which is that within 4 Å whose 1s level the defect moves most, up or down. In, Ga and Zn count as bonded to O within 2.65, 2.35 and 2.5 Å, and to H within 2.45, 2.2 and 2.25, and H to O within 1.3.", "film's_making": "The film is modelled by 8 cubic, periodic and stoichiometric cells of 180 atoms, with no surface and no hydrogen of their own. A learned potential cooled each from a melt, at 10 K/ps from 1,900 to 700 K, at no pressure. r²SCAN relaxed the cells to zero pressure, though a cube keeps a shear stress of about 1 GPa, and aged them: it put a vacancy (neutral, and +2) or a proton at each O, or a hydride beside each metal atom, relaxed, undid that and relaxed again, and kept any form that was over 0.04 eV lower with no O–O or metal–metal bond. A wider search can still find lower ones. A sputtered or ALD film isn't made so, and its structure may differ.", "known_errors": "An initial-state shift can have the wrong sign beside a defect: in our first 450 or so defects, r²SCAN's hole added 0.4 to 1.0 eV at a hydroxyl, and took 0.3 to 1.0 eV from a metal with trapped electrons, 0.2 ± 0.1 from a hydride's metal and 0.1 ± 0.2 from an O beside a vacancy. Beside a charged defect that was alone, with no free carriers, the shifts would be roughly 0.2 eV higher for each positive charge and lower for each negative one, which can be 100% of them, and that isn't added. The few drawn atoms leave the zero of the shifts with a hole unsure by about 0.04 eV, or 8% of a shift of 0.5 eV. In five defects' cells, a cutoff of 600 eV or four k-points moved r²SCAN's shifts by at most 0.01 eV, or 2% of their mean size. Between gases, such shifts were within about 5% of those of PySCF with all electrons, though each metal had only two or three gases. No larger cell was tried, and no second code has repeated a film.", "lab_check": "Against hydroxyls' measured O 1s shifts in eight crystalline hydroxides and oxyhydroxides, r²SCAN's were 14% (0.16 eV) off on average, mostly too small, which passes our bar of 25%. LAK's and HSE06's were 12% off. In amorphous InGaZnO₄, ZnGa₂O₄ and ZnAl₂O₄, seven separations of O 1s from a metal's line, less the same in that metal's own oxide, were 92% (0.23 eV) off in r²SCAN, which misses that bar, though the sources themselves scatter by 0.1 to 0.3 eV. The shifts of metal–metal bonds in GaSe and InSe had the right sign and were 33% too small, but are too few for a test. No shift at a vacancy or a hydride was checked.", "series": "XPS shifts: added H atoms in amorphous In–Ga oxide (In:Ga = 3:1)", "cell": {"name": "cell 6, site 151, from a later search", "atoms_with_no_defect": "In54 Ga18 O108", "side_Å": 13.28, "film's_density_g/cm³": 6.51}, "charge": "−1", "hydrogen_is": "H on metal", "atoms_within_4_Å_of_the_defect_or_described_below,_by_their_numbers_in_this_cell,_xyz_in_Å": "H 180: 0.00 0.00 0.00; In 30: -0.42 0.96 -1.39; In 33: 0.16 0.19 2.07; O 151: 1.99 -0.59 1.20; O 156: -0.59 -1.78 1.54; O 79: -2.62 0.10 -0.80; O 76: -1.83 1.12 1.91; In 16: -2.33 -1.66 0.33; O 80: 1.27 2.17 -1.57; Ga 58: 2.08 -2.11 0.26; O 148: 0.37 -0.32 -2.96; O 114: 0.52 2.28 2.08; O 160: -1.36 2.88 -0.43; O 120: -1.40 -2.69 -1.25; O 107: 2.26 -2.35 -1.57; In 19: 0.39 -2.45 -2.64; Ga 61: 2.37 2.81 -0.28; In 20: -3.16 1.98 0.33; O 108: -1.93 1.51 -2.91; O 152: 1.15 -3.74 0.43", "about_this_form": ["This form came from a search for H on metal, which usually isn't the lowest at this charge: in r²SCAN a hydroxyl beside a metal–metal bond is often lower.", "The film doesn't go back once this defect is undone, so its changes include a lasting rearrangement."], "atoms": [{"line": "O 1s of atom 151", "is": "the most changed O within 4 Å", "neighbours_(and_how_many_O_each_metal_has)": "Ga at 1.79 Å (4 O), In at 2.09 Å (6 O), In at 2.17 Å (5 O)", "from_the_defect_Å": 2.4, "in_the_perfect_film": "Ga at 1.91 Å (6 O), In at 2.09 Å (6 O), In at 2.12 Å (6 O)", "moved_from_there_Å": 1.67, "initial-state_shift_in_r²SCAN_eV": 0.0, "of_which_the_change_from_the_perfect_film_eV": 0.42, "shift_with_the_hole_eV": {"r²SCAN": 0.18, "LAK": 0.16, "HSE06": 0.17}}, {"line": "In 3d of atom 30", "is": "the nearest metal to an H on metal", "neighbours": "O at 2.09, 2.18, 2.21, 2.34 and 2.43 Å; H at 1.74 Å; nearest metal Ga at 3.11 Å", "from_the_defect_Å": 1.74, "in_the_perfect_film": "O at 2.09, 2.09, 2.19, 2.29, 2.29 and 2.37 Å; nearest metal Ga at 3.11 Å", "moved_from_there_Å": 0.15, "initial-state_shift_in_r²SCAN_eV": 0.01, "of_which_the_change_from_the_perfect_film_eV": 0.08, "shift_with_the_hole_eV": {"r²SCAN": -0.1, "LAK": -0.1, "HSE06": -0.14}}], "other_atoms_within_4_Å": {"columns": "the atom (and its neighbours), its distance from the defect in Å, its initial-state shift in r²SCAN, and the change in that from the perfect film, in eV", "rows": ["In 33 (5 O and 1 H, was 6 O) 2.09 -0.07 0.05", "O 156 (In2Ga, was In2Ga2) 2.43 -0.54 -0.32", "O 79 (In3Ga) 2.74 0.09 -0.30", "O 76 (In4) 2.87 -0.37 -0.04", "In 16 (5 O) 2.88 -0.01 -0.27", "O 80 (In2Ga) 2.97 -0.17 0.03", "Ga 58 (4 O, was 6 O) 2.98 0.00 0.29", "O 148 (In2Ga) 3.00 -0.24 0.01", "O 114 (In2Ga) 3.13 -0.34 0.25", "O 160 (In4) 3.21 -0.14 -0.01", "O 120 (In4, was In3Ga) 3.28 -0.07 -0.05", "O 107 (In3Ga) 3.62 0.22 0.19", "In 19 (6 O) 3.63 -0.10 0.16", "Ga 61 (4 O) 3.69 -0.11 0.07", "In 20 (6 O) 3.74 -0.45 -0.16", "O 108 (In2Ga2) 3.80 0.26 0.07", "O 152 (In2Ga, was In3Ga) 3.94 0.06 0.07"]}, "initial-state_shifts_in_r²SCAN_of_the_cell's_108_O": {"mean_change_from_the_perfect_film_of_the_12_within_4_Å_eV": 0.03, "greatest_eV": {"here": 0.77, "at_the_same_sites_in_the_perfect_film": 0.85}, "number_over_+0.8_eV": {"here": 0, "at_the_same_sites_in_the_perfect_film": 3}}, "rough_addition_to_the_shifts_beside_the_defect_if_it_were_alone,_with_no_background_or_free_carriers,_as_a_point_charge_in_the_film's_calculated_static_permittivity_eV": -0.17, "mean_seconds_for_one_hole_on_16_vCPUs,_with_the_last_two_starting_from_r²SCAN's_orbitals": {"the start in PBEsol": 277, "r²SCAN": 440, "LAK": 725, "HSE06": 2701}, "run_times": ["r²SCAN ground state, with core levels and field gradients, in VASP, 2 runs (180 to 181 atoms): 853 to 1,074 s each on 16 vCPUs (AMD EPYC).", "single points with a core hole in r²SCAN, then LAK, then HSE06, in VASP, 2 runs (181 atoms): 4,053 to 4,236 s each on 16 vCPUs (AMD EPYC, Intel Xeon).", "LAK ground state, with core levels and field gradients, in VASP (181 atoms): 898 s on 16 vCPUs (AMD EPYC).", "HSE06 ground state, with core levels and field gradients, in VASP (181 atoms): 3,143 s on 16 vCPUs (AMD EPYC)."]}